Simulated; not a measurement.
{"formula": "Ba2FeWO6", "space_group": "Immm", "property": "effective masses", "method": {"name": "r²SCAN+U without spin–orbit coupling or phonons, as the bare bands' conductivity masses, averaged over each edge's carriers at 300 K", "program": "The DFT code and BoltzTraP2 26.3.1"}, "notes": ["A carrier's mass is the harmonic mean over directions.", "The distance to the next band is the least at one k-point, among the states within 0.1 eV of the edge.", "The masses are averaged over magnetic domains.", "Spin–orbit coupling on its heavy atoms can change the masses markedly.", "The moments are held in their order, which a real crystal may have lost at 300 K. Another order, even of nearly the same energy, can halve or double a heavy mass.", "These masses can depend strongly on the U, and with the same U two codes differed by a quarter in one of our tests. Real carriers in such a crystal may hop as small polarons, which are left out.", "The remaining notes are on the crystal's structure and ground state.", "In our tests on oxides, the gap in r²SCAN with a U missed measured ones by 0.5 eV on average, and was about as often too wide as too narrow.", "r²SCAN+U can choose the wrong magnetic order, or give one to a crystal that really has none.", "With a U, an order of the d orbitals can distort a crystal far more than it really does."], "caution": "Some of these results are doubtful; see the notes after them.", "values": {"electron_mass_mₑ": 1.4, "electron_masses_by_direction_mₑ": {"along b": 0.82, "along a": 1.2, "along c": 6.3}, "electron_density_of_states_mass_mₑ": 1.8, "effective_density_of_conduction_states_at_300_K_per_cm3": 5.8e+19, "distance_to_the_next_conduction_band_of_its_spin_eV": 0.44, "hole_mass_mₑ": 4.4, "hole_masses_by_direction_mₑ": {"along c": 2.7, "along a": 5.5, "along b": 8.0}, "hole_density_of_states_mass_mₑ": 6.3, "effective_density_of_valence_states_at_300_K_per_cm3": 4e+20, "distance_to_the_next_valence_band_of_its_spin_eV": 1.42}, "structure": {"cell": {"a": 5.702, "b": 5.781, "c": 8.249}, "sites": [["Ba", "4i", 0, 0, 0.2481], ["Fe", "2b", 0, 0.5, 0.5], ["W", "2d", 0.5, 0, 0.5], ["O", "4j", 0.5, 0, 0.2664], ["O", "8n", 0.2391, 0.2638, 0]], "relaxed_in": "r²SCAN+U (U = 2.5 eV on Fe and 3 eV on W)", "starting_structure": "a measured one from the Crystallography Open Database"}, "ground_state": {"method": "r²SCAN+U", "program": "dft", "energy_above_hull_meV_per_atom": 0, "magnetic_order": "antiferromagnetic"}, "notes_on_the_results": {"notes": ["The magnetic cell is twice as large as the crystal's primitive cell. That folds the bands, so the next band can be the same one, brought from another wavevector.", "The remaining notes are on the crystal's structure and ground state.", "The crystal's structure is within 0.1 Å of space group Fm-3m.", "The crystal's relaxation began in space group Fm-3m with 10 atoms in the primitive cell, and didn't keep that symmetry.", "The lowest calculated mixture of competing phases rests on the fitted energy of Fe, with which that metal's compounds are usually off by 0.1 eV for each of its atoms, and seldom by over 0.3. Alloys and other metal-rich compounds of Fe are left out in r²SCAN+U, and one of them might lower the mixture."], "on_the_method": {"known_error": "We have no test on magnets or on bands as narrow as its holes', whose masses depend strongly on the functional and the U, and whose real carriers often hop as small polarons."}}, "run_times": {"this_property": ["r²SCAN+U single point with band energies, 5 runs (20 atoms, 160 k-points, spin-polarised): from 64 s (bands at 57 k-points) to 2.4 min (bands at 320 k-points) on 16 vCPUs, summing to 9.3 min.", "BoltzTraP2, band interpolation and Boltzmann transport (20 atoms, 6 bands, 566 irreducible k-points): 6 s on 4 vCPUs (Intel Xeon).", "Together these used 2.5 vCPU-hours."]}}